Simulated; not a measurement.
{"formula": "La4Mg7Sn6", "space_group": "C2/m", "property": "electric field gradients and quadrupole couplings", "method": {"name": "r²SCAN", "program": "dft", "known_error": "In our tests on 74 crystals, none a known magnet or with a U, 83 quadrupole couplings lay typically 10% from the measured ones, but small ones can be far off, and in four salts with nearly degenerate d orbitals Fe's Mössbauer splittings were mostly 1.6 to 3 times too large."}, "notes": ["The gradients are for atoms at rest. Vzz is the tensor's principal value of largest size. A coupling is the size of eQVzz/h, for the isotope's tabulated quadrupole moment Q (Stone, IAEA, INDC(NDS)-0833, 2021). A site's number counts its element's sites in the structure's order.", "Spin–orbit coupling is left out, which can move the gradients at and beside Sn. In our tests it moved some heavy elements' by next to nothing, and Bi's in Bi₂Se₃ by over half.", "The gradients are those of the magnetic state, whose order, uneven filling of the orbitals or slight distortion can give a site a gradient or an asymmetry that the structure's symmetry forbids. Where it makes a site's atoms differ, the largest is given. An NQR line leaves out the hyperfine field of that order, which would split it."], "caution": "Some of these results are doubtful; see the notes after them.", "values": {"sites": {"La1": {"Vzz_1e21_V_per_m2": -2.0, "asymmetry": 0.65, "Vzz_axis": "along c", "isotope": "139La", "quadrupole_coupling_size_MHz": 9.97, "highest_NQR_line_MHz": 2.04}, "La2": {"Vzz_1e21_V_per_m2": 4.47, "asymmetry": 0.19, "Vzz_axis": "towards a neighbouring Sn", "isotope": "139La", "quadrupole_coupling_size_MHz": 22.2, "highest_NQR_line_MHz": 4.75}, "Mg1": {"Vzz_1e21_V_per_m2": 1.35, "asymmetry": 0.37, "isotope": "25Mg", "quadrupole_coupling_size_MHz": 6.48, "highest_NQR_line_MHz": 1.9}, "Mg2": {"Vzz_1e21_V_per_m2": 1.44, "asymmetry": 0.53, "isotope": "25Mg", "quadrupole_coupling_size_MHz": 6.92, "highest_NQR_line_MHz": 1.98}, "Mg3": {"Vzz_1e21_V_per_m2": -0.25, "asymmetry": 0.11, "isotope": "25Mg", "quadrupole_coupling_size_MHz": 1.22, "highest_NQR_line_MHz": 0.365}, "Mg4": {"Vzz_1e21_V_per_m2": -1.12, "asymmetry": 0.86, "isotope": "25Mg", "quadrupole_coupling_size_MHz": 5.4, "highest_NQR_line_MHz": 1.46}, "Sn1": {"Vzz_1e21_V_per_m2": -9.3, "asymmetry": 0.67}, "Sn2": {"Vzz_1e21_V_per_m2": -6.96, "asymmetry": 0.74}, "Sn3": {"Vzz_1e21_V_per_m2": 8.1, "asymmetry": 0.25}}}, "structure": {"cell": {"a": 17.7, "b": 4.745, "c": 13.227, "beta": 122.32}, "sites": [["La", "4i", 0.1262, 0, 0.3382], ["La", "4i", 0.234, 0, 0.1152], ["Mg", "2a", 0, 0, 0], ["Mg", "4i", 0.1897, 0, 0.6578], ["Mg", "4i", 0.4356, 0, 0.1015], ["Mg", "4i", 0.4596, 0, 0.3608], ["Sn", "4i", 0.1071, 0, 0.8099], ["Sn", "4i", 0.3502, 0, 0.4719], ["Sn", "4i", 0.3816, 0, 0.8484]], "relaxed_in": "r²SCAN", "starting_structure": "a guess, made by putting other elements into another crystal's structure, and relaxing or resizing it with learned potentials"}, "ground_state": {"method": "r²SCAN", "program": "dft", "energy_above_hull_meV_per_atom": 0, "magnetic_order": "ferromagnetic", "kind_of_order_is_decided_in_this_method": false}, "notes_on_the_results": {"notes": ["At Mg1, Mg2, Mg3, Mg4, Sn1, Sn2 and Sn3, a coarser mesh of k-points may change the gradient by up to a quarter, or by 0.04 × 10²¹ V/m² where it is small.", "Where the asymmetry is near 1, Vzz's sign and axis say little.", "The remaining notes are on the crystal's structure and ground state.", "The magnetic order is undecided, since the lowest states are too close to rank with confidence. DFT often gives a metal weak moments that the real one lacks, so this one's may not be real."]}, "run_times": {"this_property": ["r²SCAN single point with electric field gradients, 2 runs (17 atoms, spin-polarised): 93 s (225 k-points) and 3.5 min (450 k-points) on 16 vCPUs (AMD EPYC)."]}}